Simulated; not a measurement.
{"formula": "LaFe2Al9", "space_group": "P6/mmm", "property": "altermagnetism and spin splitting", "method": {"name": "r²SCAN", "program": "dft", "known_error": "Its classing of a given order agreed with a second analysis for all 137 antiferromagnets in our tests, so it is as sure as the calculated order and structure."}, "notes": ["In the calculated order, spins are opposed in all of the Fe–Fe pairs at 3.89 Å and in none at 4.53 Å. The real crystal's pattern can be another.", "The remaining notes are on the crystal's structure and ground state.", "r²SCAN puts the magnetic metals Cr, Fe and Co too low in energy beside many of their compounds, so one that has been made can seem unstable, most of all where that element is among its competing phases.", "r²SCAN can give a metal moments that are too large, or that the real one lacks, and can choose the wrong order."], "values": {"is_altermagnet": false, "largest_spin_moment_within_a_sphere_μB": 0.85}, "structure": {"cell": {"a": 7.854, "c": 3.888}, "sites": [["La", "1a", 0, 0, 0], ["Fe", "2c", "1/3", "2/3", 0], ["Al", "3f", 0.5, 0, 0], ["Al", "6m", 0.2137, 0.4274, 0.5]], "relaxed_in": "r²SCAN", "starting_structure": "a calculated one from the Open Quantum Materials Database"}, "ground_state": {"method": "r²SCAN", "program": "dft", "energy_above_hull_meV_per_atom": 33, "magnetic_order": "antiferromagnetic"}, "notes_on_the_results": {"notes": ["It isn't an altermagnet, since a translation takes one spin's atoms to the other's, which makes the two spins' bands the same at every k-point. None of the orders that were searched is one."]}}